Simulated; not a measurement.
{"formula": "NiHfTeO6", "space_group": "P-31c", "property": "relaxed structure and formation energy", "method": {"name": "r²SCAN+U (U = 2.4 eV on Ni)", "program": "dft", "known_error": "On oxides and halides with a U in our tests, it missed measured formation enthalpies by 0.03 eV per atom and volumes by 1% on average. Its competing phases and elements may have used any of our builds. Put on one zero, their energies agreed within 0.13 meV per atom in nine of ten, but about one magnetic run in fifty ended in another state."}, "notes": ["A learned potential took the relaxation's first steps, and DFT finished it. No distortion of lower symmetry was looked for, except any that an order of spins or orbitals brings, so the crystal may be unstable against one.", "The values with spin–orbit coupling rest on a further run, with no atom moved and the spins started along c. All the others leave it out.", "The hull is built from a list of measured and predicted phases of these elements, in the same method. Most of those were relaxed by a learned potential and then loosely by DFT, which in a few left the potential's cell as it was.", "The energies of the metals with a U, and of O₂, F₂ and Cl₂, each have a shift that is fitted to measured formation enthalpies.", "Our list of phases has no other structure of this formula, so none was compared.", "In our tests on oxides of divalent Mn or Ni, the gap in r²SCAN with a U was mostly too narrow, by up to 1.8 eV.", "r²SCAN+U can choose the wrong magnetic order, or give one to a crystal that really has none."], "values": {"formation_energy_eV_per_atom": -1.984, "energy_above_hull_meV_per_atom": 129, "band_gap_eV": 3.14, "gap_is_direct": false, "least_direct_gap_eV": 3.34, "density_g_per_cm3": 7.3, "volume_Å3_per_atom": 11.65, "magnetic_order": "antiferromagnetic", "kind_of_order_is_decided_in_this_method": true, "net_moment_μB_per_formula_unit": 0.0, "formation_energy_with_spin_orbit_eV_per_atom": -1.975, "band_gap_with_spin_orbit_eV": 3.15, "dimensions_of_bonding": 3, "is_polar": false, "nearest_neighbours_Å": {"Te–O": 1.93, "Hf–O": 2.08, "Ni–O": 2.16}, "neighbours": {"Ni": "6 O at 2.16 Å [NiO₆ octahedron, angles 86 to 94°]", "Hf": "6 O at 2.08 Å [HfO₆ octahedron, angles 78 to 97°]", "Te": "6 O at 1.93 Å [TeO₆ octahedron, angles 86 to 93°]", "O": "1 Te at 1.93 Å, 1 Hf at 2.08 Å and 1 Ni at 2.16 Å"}, "shortest_distances_of_other_pairs_Å": {"Ni–Hf": 3.74}, "lowest_mixture_of_other_formulas": [{"formula": "NiTeO4", "space_group": "P2_1/c", "share_of_atoms": 0.667, "formation_energy_eV_per_atom": -1.219, "structure_is_from": "the Materials Project"}, {"formula": "HfO2", "space_group": "P2_1/c", "share_of_atoms": 0.333, "formation_energy_eV_per_atom": -3.9, "structure_is_from": "the Materials Project"}], "energy_above_that_mixture_meV_per_atom": 129}, "structure": {"cell": {"a": 5.247, "c": 8.796}, "sites": [["Ni", "2b", 0, 0, 0], ["Hf", "2c", "1/3", "2/3", 0.25], ["Te", "2d", "2/3", "1/3", 0.25], ["O", "12i", 0.0222, 0.3596, 0.6305]], "relaxed_in": "r²SCAN+U (U = 2.4 eV on Ni)", "before_relaxation": {"source": "a calculated one from the Alexandria database", "space_group": "P-31c", "cell": {"a": 5.289, "c": 8.94}, "sites": [["Ni", "2b", 0, 0, 0], ["Hf", "2c", "1/3", "2/3", 0.25], ["Te", "2d", "2/3", "1/3", 0.25], ["O", "12i", 0.0195, 0.3591, 0.6311]]}}, "notes_on_the_results": {"notes": ["Through its 6 O, Ni shares corners with 6 Hf and 6 Te. Through its 6 O, Hf shares edges with 3 Te, and corners with 6 Ni. Through its 6 O, Te shares edges with 3 Hf, and corners with 6 Ni.", "The formation energy is relative to Ni's fitted energy, hcp Hf, trigonal Te and O₂'s fitted energy.", "Occupations of the d shells' natural orbitals, out of 1 for each spin, with U = 2.4 eV on Ni: Ni, majority 1.00 × 3, 0.99 × 2 and minority 1.00 × 3, 0.11 × 2.", "The band gap is indirect, from a point near k = (0.51, −0.22, 0.26) to Γ. The least direct gap lies at Γ. Here k is in the reciprocal axes of the conventional cell."]}, "run_times": {"relaxation_and_ground_state": ["The learned potential PET-OMat, first guess at the structure, which DFT may not use (18 atoms): 10 s on 4 vCPUs (AMD EPYC).", "r²SCAN+U single point, 6 runs (18 atoms): from 8 s (48 k-points, light settings) to 18 s (96 k-points, spin-polarised, light settings) on 4 vCPUs (AMD EPYC), summing to 80 s.", "r²SCAN+U single point, 7 runs (spin-polarised): from 12 s (36 atoms, 24 k-points, light settings) to 44 s (72 atoms, 24 k-points, light settings) on 16 vCPUs (AMD EPYC), summing to 2.4 min.", "r²SCAN+U relaxation (18 atoms, 48 k-points, spin-polarised, 7 steps): 12 s on 16 vCPUs (AMD EPYC).", "r²SCAN+U single point with band energies, 3 runs (18 atoms, 245 k-points, spin-polarised): from 20 s (bands at 42 k-points) to 25 s (bands at 73 k-points) on 16 vCPUs (AMD EPYC), summing to 66 s.", "r²SCAN+U single point with band energies (18 atoms, 48 k-points, bands at 12 k-points, spin-polarised): 21 s on 4 vCPUs (AMD EPYC).", "r²SCAN+U+SOC single point with band energies (18 atoms, 48 k-points, bands at 12 k-points): 17 s on 16 vCPUs (AMD EPYC).", "Together these used 71 vCPU-minutes."]}}